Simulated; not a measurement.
{"formula": "Cu(AsF6)2", "space_group": "P-1", "property": "magnetic ordering temperature, exchange couplings and magnons", "method": {"name": "r²SCAN+U+rVV10 (U = 3 eV on Cu) fit to collinear orders' energies, with a classical Monte Carlo", "program": "The DFT code and UppASD 6.0.2", "known_error": "Our tests had too few crystals with such spins to give its error."}, "notes": ["These values belong to the calculated collinear order, which may well not be the real one, and another order would have others.", "The couplings are from the energies of collinear orders, with the relaxed crystal held. 14 runs were made, in cells of up to 30 atoms. The k-meshes have 30 to 40 points.", "The Curie–Weiss temperature is much rougher than an ordering temperature, and can have the wrong sign where couplings compete.", "With the same couplings, quantum spins S would have mean-field and Curie–Weiss temperatures (S + 1)/S times as large as these classical ones.", "With a U the couplings and magnons may still be too strong. Classical spins order too low, which can hide that in the temperature.", "The remaining notes are on the crystal's structure and ground state.", "In our tests on five chlorides and bromides, the gap in r²SCAN with a U was up to 1.5 eV too narrow. We have tested no fluoride, whose gap may be several eV too narrow.", "r²SCAN+U+rVV10 can choose the wrong magnetic order, or give one to a crystal that really has none."], "caution": "Some of these results are doubtful; see the notes after them.", "values": {"neel_temperature_K": null}, "structure": {"cell": {"a": 4.791, "b": 5.089, "c": 8.314, "alpha": 74.7, "beta": 89.18, "gamma": 64.36}, "sites": [["Cu", "1a", 0, 0, 0], ["As", "2i", 0.2341, 0.5079, 0.7373], ["F", "2i", 0.1572, 0.2773, 0.2796], ["F", "2i", 0.1998, 0.2576, 0.9379], ["F", "2i", 0.207, 0.265, 0.6401], ["F", "2i", 0.2775, 0.7198, 0.8699], ["F", "2i", 0.2942, 0.7353, 0.5674], ["F", "2i", 0.3632, 0.7236, 0.2072]], "relaxed_in": "r²SCAN+U+rVV10 (U = 3 eV on Cu)", "starting_structure": "a guess, made by putting other elements into another crystal's structure, and relaxing or resizing it with learned potentials"}, "ground_state": {"method": "r²SCAN+U+rVV10", "program": "dft", "energy_above_hull_meV_per_atom": 0, "magnetic_order": "antiferromagnetic", "kind_of_order_is_decided_in_this_method": false}, "notes_on_the_results": {"notes": ["Without a U, this fit gave KCuF₃ five times its measured temperature, so with spins on Cu none of the figures below is given as a value.", "They are fitted to E = −Σ J e·e over pairs of unit vectors, so a positive J favours parallel spins. There are 6 couplings, out to 8.7 Å, which take in those of longer bonds. Of the couplings, 3 are too small to tell from none, and taken as none. The fit has no separate term for one bond within that reach. The fit misses the energies by 0.00 meV per spin, where those energies span 0.43 meV per spin. The spins are Cu 1.0 μB, by the orders' net moments.", "The chief couplings in meV, each with the first atom's number of such neighbours and how their spins lie: Cu–Cu +0.01 (2 at 4.79 Å, parallel), −0.21 (2 at 5.09 Å, opposed), −0.01 (2 at 5.27 Å, opposed).", "All of one atom's couplings add up to: Cu +0.45 meV. In such a sum each counts as positive where it favours this order. In the model, parallel spins lie 0.43 meV per spin above this order, with the structure held.", "In the model this order is stable against every small turn, so no spiral, canting or other order lies lower.", "In a classical Monte Carlo (UppASD) it orders at 0.41 K, against 1.7 K in mean field. In one direction its order has next to no stiffness, since its layers or chains are hardly coupled or since couplings cancel, and a lone layer or chain of such spins never quite orders. So the Monte Carlo's figure is only an estimate: the temperature at which the order spreads across the finite sample that was simulated, or across one of its layers. Whether and where the real crystal orders would depend on its anisotropy and on quantum fluctuations, which are left out. The Curie–Weiss temperature is −1.6 K.", "Magnons, by UppASD's linear spin-wave theory without anisotropy: their band is 0.93 meV wide, and long waves travel at 0.65 km/s in the fastest direction. The long waves' speed in the slowest direction couldn't be settled.", "The remaining notes are on the crystal's structure and ground state.", "The magnetic order is undecided, since the lowest states are too close to rank with confidence.", "The gap depends on the order: in r²SCAN+U+rVV10 and on the same k-points, another state, with a net moment of 1.0 μB per formula unit, has a gap that is 0.16 eV narrower."]}, "run_times": {"this_property": ["r²SCAN+U+rVV10 single point, 14 runs (30 atoms, spin-polarised): from 11 s (36 k-points) to 28 s (32 k-points) on 16 vCPUs, summing to 4.2 min.", "UppASD, classical Heisenberg Monte Carlo temperature scan with the model's ground state and spin waves (2 spins and 6 couplings per cell, supercells of some thousands of spins): 32 s on 16 vCPUs (AMD EPYC).", "Together these used 75 vCPU-minutes."]}}